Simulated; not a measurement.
{"formula": "MgFe2PdO6", "space_group": "R3", "property": "a calculation that gave no result", "of": {"calculation": "a search for hops in a learned potential", "settings": {"ion": "O", "by": "interstitial"}}, "method": {"name": "a search for hops in a learned potential, for the crystal as relaxed in r²SCAN+U (U = 2.5 eV on Fe)", "program": "UPET 0.3.1, and the DFT code"}, "notes": ["The remaining notes are on the crystal's structure and ground state.", "In our tests on oxides, the gap in r²SCAN with a U missed measured ones by 0.5 eV on average, and was about as often too wide as too narrow.", "r²SCAN+U can choose the wrong magnetic order, or give one to a crystal that really has none."], "structure": {"cell": {"a": 5.089, "c": 13.796}, "sites": [["Mg", "3a", 0, 0, 0], ["Fe", "3a", 0, 0, 0.2067], ["Fe", "3a", 0, 0, 0.493], ["Pd", "3a", 0, 0, 0.6968], ["O", "9b", 0.03, 0.3561, 0.7712], ["O", "9b", 0.0375, 0.6759, 0.2694]], "relaxed_in": "r²SCAN+U (U = 2.5 eV on Fe)", "starting_structure": "a calculated one, made by putting other elements into a structure from the Materials Project or the Crystallography Open Database and relaxing it with the learned potential PET-OMat"}, "ground_state": {"method": "r²SCAN+U", "program": "dft", "energy_above_hull_meV_per_atom": 34, "magnetic_order": "antiferromagnetic"}, "notes_on_the_results": {"notes": ["No barrier is given for interstitial O, since the search in the learned potential failed to reach the saddle of a hop that may decide the barrier. So DFT had no sound path to calculate. The search ran in the learned potential PET-OMat, in a supercell of 80 atoms that repeats every 10.2 Å, with the crystal's lattice held. The interstitial and its saddles were then relaxed again in a cell of 320 atoms (14.9 Å), whose energies are given. The potential has no notion of charge. The interstitial can rest in several forms. Form A is a pair of O atoms 1.47 Å apart that share one O2 site. Form B, which is 0.07 eV higher, is at (0.48, 0.13, 0.13), with 1 Pd at 1.91 Å and 1 O at 1.43 Å. Form C, which is 0.46 eV higher, is at (0.22, 0.14, 0.30), with 1 Fe at 1.86 Å, 1 Mg at 2.14 Å and 1 O at 1.41 Å. Form D, which is 0.63 eV higher, is at (0.42, 0.25, 0.24), with 1 Mg at 1.91 Å, 1 Fe at 2.01 Å and 1 O at 1.41 Å. Energies are counted from the interstitial's lowest form. The interstitial's lowest hops are one from form A to form D, of 0.76 Å, with its saddle at 0.66 eV; one from form B to form D, in which 2 atoms move together, by 2.88 and 0.88 Å, at 0.96 eV; one from form A to form B, in which 3 atoms move, but not in step, by 2.41, 0.88 and 0.78 Å, at 1.01 eV; one from form A to form C, of 0.78 Å, at 1.01 eV; one from form C to form D, in which 2 atoms move together, by 1.04 and 0.95 Å, at 1.01 eV. Of 40 candidate hops, 29 were followed to a saddle. The search dropped 4 of the 40 beforehand, for lying over about 5 eV halfway or for sliding to another resting place. As the potential relaxes them, without DFT, the hops that it followed to a saddle cross the crystal in all three directions at 1.19 eV, which is at best an upper limit. That figure doesn't count as a value. Halfway along, and roughly relaxed by the potential in the smaller cell, 2 hops whose saddles weren't reached lie at 1.16 eV and 1.31 eV. The search broke down there, so that is no result. Their bands had their highest images at 2.07 eV and 1.62 eV when given up, which is no result either. Every barrier, place, length and energy here, but the perfect crystal's, comes from structures that the learned potential relaxed and DFT didn't. Fixed settings of the search for hops, unless a run says otherwise: BFGS relaxes the defect's forms to 0.015 eV/Å or for 150 steps, whichever comes first. Each hop is first relaxed halfway along, in up to 5 of the roomiest ways past the atoms in between. Only hops that may bear on a barrier, and a few more, get a band, by one of those ways. Another way gets one only if its middle lies below that band's top, so a lower way can be missed. A band starts with 5 to 9 images between its ends, and has springs of 1 eV/Å² and the improved tangent. FIRE moves it to 0.3 eV/Å or for 25 steps, and then, with its top image climbing and looser limits for the others, to 0.04 eV/Å or for 80 steps. A band that passes a resting place is split there. A top image that hasn't settled is then moved on its own, by BFGS. A hop is given up if its ends relax to other places, if over 0.12 eV/Å is left on its top image, or if an atom jumps over 2.2 Å between images. In a larger cell BFGS relaxes each form and saddle to 0.01 eV/Å or for 110 steps, with a saddle kept from moving along its unstable mode, or along its band if none is found. It counts as lost there if its fastest atom's distance to one of its 4 nearest neighbours changes by over 0.3 Å. Any band still running 120 minutes into the search is stopped, and so is any relaxation at 180 minutes. Fixed settings of the denser bands in PET-OMat: up to 12 hops that still have no saddle, and may decide the easiest path or the barrier that was asked for, get such bands from two starts, and keep the lower. Those have 7 to 35 images between their ends, whatever number the run has set, and springs of 5 eV/Å². FIRE moves them whole for up to 250 steps, and only then do their top images climb, by BFGS. They are given up 220 minutes into the search, and in this potential the search's other two limits on time are 180 minutes longer than usual. Within one search, any second potential only recalculates the energies, with no atom moved, and its figures aren't given here."]}, "run_times": {"this_calculation": ["The learned potential PET-OMat, relaxations and nudged elastic bands for an interstitial's hops, then single points of the smaller cell in MACE-MPA-0 (81 atoms, at least 29 paths, minima and saddles relaxed again with 321 atoms): 4.3 h on 16 vCPUs (AMD EPYC)."]}}